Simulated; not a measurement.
{"formula": "EuPd2Ge", "space_group": "Pnma", "property": "relaxed structure and formation energy", "method": {"name": "r²SCAN", "program": "dft", "known_error": "On alloys and other crystals with few anions or none in our tests, it missed measured formation enthalpies by 0.05 eV per atom and volumes by 1.5% on average. Its competing phases and elements may have used any of our builds. Put on one zero, their energies agreed within 0.13 meV per atom in nine of ten, but about one magnetic run in fifty ended in another state."}, "notes": ["A learned potential took the relaxation's first steps, and DFT finished it. No distortion of lower symmetry was looked for, except any that an order of spins or orbitals brings, so the crystal may be unstable against one.", "The hull is built from a list of measured and predicted phases of these elements, in the same method. Most of those were relaxed by a learned potential and then loosely by DFT, which in a few left the potential's cell as it was.", "In our tests the cohesive energies of 22 transition metals missed by 0.4 eV per atom on average, and a compound carries its elements' errors in proportion.", "The states at the Fermi level are averaged over about 0.1 eV.", "Our list of phases has no other structure of this formula, so none was compared.", "r²SCAN puts Eu's filled 4f levels too high, which narrows the gap of a compound of divalent Eu or closes it, and its volume can be 5% too small. It also binds trivalent Eu too weakly, by about 0.6 eV for each Eu atom beyond its usual error, in our test against measurement.", "r²SCAN can choose the wrong magnetic order in a metal."], "caution": "Some of these results are doubtful; see the notes after them.", "values": {"formation_energy_eV_per_atom": -0.797, "energy_above_hull_meV_per_atom": 0, "cohesive_energy_eV_per_atom": 4.36, "band_gap_eV": 0.0, "states_at_fermi_level_per_eV_per_atom": 0.92, "unenhanced_sommerfeld_coefficient_mJ_per_K2_per_mol_of_atoms": 2.18, "density_g_per_cm3": 9.42, "volume_Å3_per_atom": 19.27, "magnetic_order": "antiferromagnetic", "kind_of_order_is_decided_in_this_method": false, "net_moment_μB_per_formula_unit": 0.0, "dimensions_of_bonding": 3, "is_polar": false, "nearest_neighbours_Å": {"Pd–Ge": 2.55, "Eu–Pd": 3.03}, "neighbours": {"Eu": "10 Pd at 3.03 to 3.58 Å, 3 Ge (1 at 3.08, 1 at 3.11 and 1 at 3.12 Å) and 2 Eu at 3.87 Å [2 more Ge at 3.79 Å]", "Pd": "3 Ge (1 at 2.55, 1 at 2.57 and 1 at 2.67 Å), 4 Pd (1 at 2.74, 1 at 2.92 and 2 at 3.21 Å) and 5 Eu at 3.03 to 3.58 Å", "Ge": "6 Pd (2 at 2.55, 2 at 2.57 and 2 at 2.67 Å) and 3 Eu (1 at 3.08, 1 at 3.11 and 1 at 3.12 Å)"}, "lowest_mixture_of_other_formulas": [{"formula": "EuPd3Ge2", "space_group": "C2/m", "share_of_atoms": 0.5, "formation_energy_eV_per_atom": -0.745, "structure_is_by_analogy": true}, {"formula": "EuPd2", "space_group": "Fd-3m", "share_of_atoms": 0.25, "formation_energy_eV_per_atom": -0.749, "structure_is_from": "the Materials Project"}, {"formula": "EuPdGe", "space_group": "Imm2", "share_of_atoms": 0.25, "formation_energy_eV_per_atom": -0.862, "structure_is_by_analogy": true}], "energy_above_that_mixture_meV_per_atom": -22}, "structure": {"cell": {"a": 7.695, "b": 7, "c": 5.726}, "sites": [["Eu", "4c", 0.0283, 0.25, 0.1398], ["Pd", "8d", 0.169, 0.0543, 0.5945], ["Ge", "4c", 0.3728, 0.25, 0.8566]], "relaxed_in": "r²SCAN", "before_relaxation": {"source": "a calculated one from the Materials Project", "space_group": "Pnma", "cell": {"a": 7.723, "b": 6.999, "c": 5.738}, "sites": [["Eu", "4c", 0.0278, 0.25, 0.1389], ["Pd", "8d", 0.1682, 0.0543, 0.5949], ["Ge", "4c", 0.3724, 0.25, 0.8569]]}}, "notes_on_the_results": {"notes": ["The formation energy is relative to distorted bcc Eu (antiferromagnetic in r²SCAN), fcc Pd (ferromagnetic in r²SCAN, unlike the real metal; the moments lower that metal by about 10 meV per Pd atom) and diamond Ge.", "The EuPdGe in the mixture lies 26 meV per atom below a measured form, which is in space group P2_1/c (COD 7222707).", "The relaxed crystal is itself among the listed phases, one from the Materials Project, and the Materials Project or the COD lists a sample in its space group.", "The magnetic order is undecided, since the lowest states are too close to rank with confidence."]}, "run_times": {"relaxation_and_ground_state": ["r²SCAN single point (16 atoms, 36 k-points, spin-polarised): 24 s on 4 vCPUs (AMD EPYC).", "r²SCAN single point, 19 runs (spin-polarised): from 16 s (16 atoms, 210 k-points, light settings) to 73 s (32 atoms, 72 k-points, light settings) on 16 vCPUs (AMD EPYC), summing to 12 min.", "r²SCAN relaxation (16 atoms, 120 k-points, spin-polarised, 5 steps): 34 s on 16 vCPUs (AMD EPYC).", "r²SCAN single point with band energies (16 atoms, 300 k-points, bands at 224 k-points, spin-polarised): 1.7 min on 16 vCPUs (AMD EPYC).", "Together these used 3.9 vCPU-hours."]}}